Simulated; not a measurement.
{"formula": "FeNi14Ir", "space_group": "Amm2", "property": "Mössbauer parameters", "of": {"nucleus": "193Ir"}, "method": {"name": "r²SCAN", "program": "dft", "known_error": "These runs use the DFT code's usual PAW data, as the ground state did."}, "notes": ["The hyperfine field rests on the calculated magnetic order, leaves out its orbital and dipolar parts, which can be as large, and isn't given as a value. It has hardly been tested at this nucleus, and may be several times off.", "Spin–orbit coupling is left out, which can move the gradients at and beside Ir. In our tests it moved some heavy elements' by next to nothing, and Bi's in Bi₂Se₃ by over half.", "The gradients are those of the magnetic state, whose order, uneven filling of the orbitals or slight distortion can give a site a gradient or an asymmetry that the structure's symmetry forbids.", "Where the asymmetry is near 1, the signs and Vzz's axis say little.", "The remaining notes are on the crystal's structure and ground state.", "r²SCAN puts the magnetic metals Cr, Fe and Co too low in energy beside many of their compounds, so one that has been made can seem unstable, most of all where that element is among its competing phases.", "r²SCAN can give a metal moments that are too large, or that the real one lacks, and can choose the wrong order."], "structure": {"cell": {"a": 8.131, "b": 4.985, "c": 8.637}, "sites": [["Fe", "2a", 0, 0, 0], ["Ni", "2b", 0.5, 0, 0.168], ["Ni", "2b", 0.5, 0, 0.6674], ["Ni", "4c", 0.2516, 0, 0.8356], ["Ni", "4c", 0.2535, 0, 0.3336], ["Ni", "4d", 0, 0.2491, 0.2493], ["Ni", "4e", 0.5, 0.2507, 0.9167], ["Ni", "8f", 0.2541, 0.247, 0.085], ["Ir", "2a", 0, 0, 0.4992]], "relaxed_in": "r²SCAN", "starting_structure": "a calculated one from the Alexandria database"}, "values": {"sites": {"Ir": {"isomer_shift_mm_per_s": 1.22, "quadrupole_splitting_mm_per_s": 0.65, "Vzz_1e21_V_per_m2": 3.83, "asymmetry": 0.82, "Vzz_axis": "along a", "contact_hyperfine_field_T": null}}}, "ground_state": {"method": "r²SCAN", "program": "dft", "energy_above_hull_meV_per_atom": 33, "magnetic_order": "ferromagnetic"}, "notes_on_the_results": {"notes": ["The parameters are for atoms at rest. Velocities are for the γ ray of 73 keV. The splitting has the sign of eQVzz, for the ground level's tabulated quadrupole moment Q of +751 mb (Stone, IAEA, INDC(NDS)-0833, 2021).", "At Ir, a coarser mesh of k-points changes the quadrupole splitting by 0.03 mm/s.", "At Ir the calculation gives a contact hyperfine field of −66.8 T, counted as positive along the crystal's net spin moment.", "By Löwdin's projections in the DFT code, Ir's d orbitals hold 8.15 electrons, and dxy + dx²−y² − (dxz + dyz)/2 − dz² is +0.04, with z along the axis of Vzz. These counts move charge from anions to cations, so they compare only between sites with like neighbours, and to about 0.03 electron. A positive imbalance makes Vzz more positive, but uneven p orbitals, which aren't counted, often outweigh it.", "The isomer shift is against Ir metal, from the density at the nucleus by a straight line that is fitted to the measured shifts of 7 sites. So few sites make the known error itself unsure, and five of them are complex ions, which we calculated in salts of our own choice."]}, "run_times": {"this_property": ["r²SCAN single point with electric field gradients (16 atoms, 1,080 k-points, spin-polarised): 5.4 min on 16 vCPUs (Intel Xeon).", "r²SCAN single point with electric field gradients on a coarser k-mesh as a check (16 atoms, 480 k-points, spin-polarised): 3.1 min on 16 vCPUs (Intel Xeon).", "r²SCAN single point (16 atoms, 1,296 k-points, spin-polarised): 11 min on 16 vCPUs (Intel Xeon).", "Together these used 5.3 vCPU-hours."]}}